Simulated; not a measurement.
{"material": "Ti₃Ga on H-terminated diamond(111)", "family": "contacts to diamond", "design": {"semiconductor": "diamond", "face": "(111)", "contact": "Ti3Ga", "termination": "H"}, "name": "Ti₃Ga on H-terminated diamond(111)", "semiconductor": "diamond", "semiconductor_face": "(111)", "contact": "Ti3Ga", "contact_structure": "relaxed from COD 1523233", "contact_space_group": "P6_3/mmc", "spin": "none, so any magnetic order is left out", "terminating_element": "H", "segregated_element": null, "method": "Periodic cells of alternating semiconductor and contact, each with two interfaces and its own orientation of the contact, which takes the strain. The learned potential PET-MAD chose each cell's endings and arrangement. Our DFT code then relaxed all but the semiconductor's middle in r²SCAN (PAW, 480 eV). A barrier joins r²SCAN's Fermi level to the bulk's HSE06 band edges through the electrostatic potential in that middle, with spin–orbit coupling in the valence edge. It and the interface energy are means of the cell's two interfaces. The interface energy is against the bulk semiconductor and the strained contact, whose strain energy is the learned potential's, at the chemical potentials given, which are in the middle of any range that is left free, and against the pure element for any added atoms. That with no reservoir has each cell at the potentials that favour it least, of those that the two crystals allow. A relaxation has settled once its forces are under 0.12 eV/Å and the next step promises under 0.03 eV, or once they are under 0.35 eV/Å and two steps have gained under 0.03 eV.", "check_against_measurements": {"summary": "This method failed its comparison with measurements on such contacts. Against published hole barriers of 38 contacts on bare or terminated diamond, it was 0.62 eV off (root mean square), and 0.31 eV too high on average. The difference between two contacts or terminations was 0.66 eV off, which ties with the 0.67 eV of predicting none. Compounds and interface energies are unchecked. That comparison came before terminated faces were made to keep their order, and a rerun of most of those cases was no better. The calculated gap is 5.30 eV, against a measured 5.47 (as quoted by Baumann and Nemanich, Journal of Applied Physics 83, 2072, 1998). So these values are this method's, and aren't known to be a real contact's.", "properties": {}}, "notes": ["with one cell, the barrier is that of the arrangement found, and another search could give a different one", "every interface is clean and at 0 K; the search lets the outer 3 to 4 Å of each crystal mix, which for a reactive metal can take up most or all of the contact, as that may be only 11 Å thick", "the search is short and can miss the lowest arrangement, and the barriers have no image lowering or band bending", "the k-mesh is shifted to leave out the zone's centre, so states at a band's very edge aren't sampled; a negative barrier means that the Fermi level lies in the band, and its size is rough", "VASP supplied the band edges' small steps from the k-mesh to the true extrema, and the spin–orbit shift", "each face has one terminating atom for each of its outer atoms, and the search favoured arrangements that keep that layer on it under the contact"], "electron_barrier_eV": 4.57, "hole_barrier_eV": 0.73, "hse06_band_gap_eV": 5.3, "interface_energy_J_per_m2": 0.8, "interface_energy_with_no_reservoir_J_per_m2": 0.97, "values_are": "means over the cells", "cells_without_a_result": 0, "barrier_standard_error_eV": 0.14, "barrier_standard_error_is": "from the 0.14 eV by which such a contact's cells usually scatter", "chemical_potentials_against_the_elements_eV": {"C": 0.0, "Ti": -0.24, "Ga": -0.72}, "cells": [{"contact_face": "(11-20)", "contact_strains_percent": [2.3, -5.6], "area_angstrom2": 43.9, "formula": "C176H16Ga10Ti26", "electron_barrier_eV": 4.57, "hole_barrier_eV": 0.73, "interface_energy_J_per_m2": 0.8, "k_mesh": [6, 4, 1], "largest_force_eV_per_angstrom": 0.175, "relaxation_settled": true, "thickest_mixed_layer_angstrom": 0.0, "contact_atoms": 36, "contact_atoms_over_3.6_angstrom_from_the_semiconductors": 36, "structure_from_the_learned_potential": {"lattice_angstrom": [[0.0, 4.361, 0.0], [-10.071, 0.0, 0.0], [-1.286, -0.922, 40.459]], "species": ["Ti", "Ti", "Ga", "Ga", "Ti", "Ti", "Ti", "Ti", "Ga", "Ga", "Ti", "Ti", "H", "H", "H", "H", "H", "H", "H", "H", "C", "C", "C", "C", "C", "C", "C", "C", "C", "C", "C", "C", "C", "C", "C", "C", "C", "C", "C", "C", "C", "C", "C", "C", "C", "C", "C", "C", "C", "C", "C", "C", "C", "C", "C", "C", "C", "C", "C", "C", "C", "C", "C", "C", "C", "C", "C", "C", "C", "C", "C", "C", "C", "C", "C", "C", "C", "C", "C", "C", "C", "C", "C", "C", "C", "C", "C", "C", "C", "C", "C", "C", "C", "C", "C", "C", "C", "C", "C", "C", "C", "C", "C", "C", "C", "C", "C", "C", "C", "C", "C", "C", "C", "C", "C", "C", "C", "C", "C", "C", "C", "C", "C", "C", "C", "C", "C", "C", "C", "C", "C", "C", "C", "C", "C", "C", "C", "C", "C", "C", "C", "C", "C", "C", "C", "C", "C", "C", "C", "C", "C", "C", "C", "C", "C", "C", "C", "C", "C", "C", "C", "C", "C", "C", "C", "C", "C", "C", "C", "C", "C", "C", "C", "C", "C", "C", "C", "C", "C", "C", "C", "C", "C", "C", "C", "C", "C", "C", "C", "C", "C", "C", "C", "C", "C", "C", "H", "H", "H", "H", "H", "H", "H", "H", "Ti", "Ti", "Ga", "Ga", "Ti", "Ti", "Ti", "Ti", "Ga", "Ga", "Ti", "Ti", "Ti", "Ti", "Ti", "Ti", "Ti", "Ga", "Ga", "Ti", "Ti", "Ti", "Ti", "Ti"], "cartesian_positions_angstrom": [[-6.0, 2.834, -17.355], [-2.822, 0.654, -17.365], [-7.711, 0.654, -17.332], [-1.109, 2.834, -17.329], [-8.617, 2.835, -15.999], [-0.2, 0.656, -15.998], [-5.34, 0.65, -15.66], [-3.469, 2.83, -15.655], [-6.254, 2.829, -14.512], [-2.559, 0.649, -14.514], [-7.982, 0.651, -14.438], [-0.828, 2.828, -14.431], [-8.816, 2.184, -11.603], [-7.541, 4.36, -11.604], [-6.289, 2.183, -11.598], [-10.077, -0.001, -11.601], [-5.035, 4.357, -11.602], [-3.784, 2.18, -11.602], [-2.532, -0.0, -11.602], [-1.271, 2.175, -11.604], [-6.297, 2.182, -10.497], [-8.816, 2.183, -10.496], [-5.039, 4.361, -10.502], [-3.784, 2.184, -10.502], [-7.554, 0.003, -10.496], [-10.081, 0.0, -10.495], [-2.527, 4.36, -10.502], [-1.264, 2.18, -10.496], [-8.817, 0.727, -10.017], [-7.554, 2.909, -10.015], [-10.078, 2.908, -10.014], [-6.295, 0.729, -10.014], [-1.27, 0.726, -10.013], [-5.041, 2.909, -10.011], [-3.782, 0.73, -10.012], [-2.523, 2.906, -10.015], [-8.816, 0.728, -8.47], [-7.559, 2.91, -8.469], [-10.075, 2.908, -8.467], [-6.3, 0.727, -8.469], [-1.263, 0.726, -8.467], [-5.039, 2.905, -8.469], [-3.785, 0.729, -8.47], [-2.524, 2.907, -8.47], [-5.043, 1.452, -7.953], [-1.265, 3.632, -7.957], [-3.783, 3.636, -7.957], [-2.524, 1.454, -7.959], [-7.559, 1.456, -7.958], [-10.075, 1.454, -7.957], [-8.817, 3.637, -7.956], [-6.298, 3.633, -7.958], [-5.039, 1.453, -6.412], [-3.783, 3.632, -6.415], [-1.266, 3.635, -6.415], [-2.522, 1.454, -6.417], [-10.075, 1.458, -6.415], [-8.82, 3.638, -6.414], [-6.299, 3.632, -6.415], [-7.559, 1.454, -6.416], [-7.558, 4.361, -5.904], [-0.009, 0.004, -5.906], [-8.816, 2.184, -5.906], [-5.04, 4.36, -5.902], [-3.78, 2.179, -5.902], [-6.299, 2.178, -5.903], [-2.526, 0.001, -5.904], [-1.265, 2.181, -5.905], [-7.558, 0.0, -4.364], [-0.002, 0.001, -4.366], [-8.815, 2.183, -4.367], [-3.779, 2.178, -4.363], [-5.04, -0.001, -4.363], [-2.518, 0.003, -4.365], [-6.298, 2.182, -4.363], [-1.261, 2.182, -4.366], [-3.78, 0.724, -3.855], [-5.037, 2.907, -3.854], [-1.26, 0.729, -3.854], [-2.52, 2.909, -3.856], [-8.816, 0.73, -3.855], [-0.003, 2.908, -3.855], [-6.299, 0.726, -3.856], [-7.558, 2.908, -3.854], [-3.777, 0.727, -2.313], [-5.036, 2.907, -2.313], [-1.259, 0.727, -2.313], [-2.518, 2.907, -2.313], [-8.812, 0.727, -2.313], [0.0, 2.907, -2.313], [-6.294, 0.727, -2.313], [-7.553, 2.907, -2.313], [-2.518, 1.454, -1.799], [-3.777, 3.634, -1.799], [0.0, 1.454, -1.799], [-1.259, 3.634, -1.799], [-7.553, 1.454, -1.799], [-8.812, 3.634, -1.799], [-5.036, 1.454, -1.799], [-6.294, 3.634, -1.799], [-2.518, 1.454, -0.257], [-3.777, 3.634, -0.257], [0.0, 1.454, -0.257], [-1.259, 3.634, -0.257], [-7.553, 1.454, -0.257], [-8.812, 3.634, -0.257], [-5.036, 1.454, -0.257], [-6.294, 3.634, -0.257], [-1.259, 2.18, 0.257], [-2.518, 4.361, 0.257], [-8.812, 2.18, 0.257], [0.0, 4.361, 0.257], [-6.294, 2.18, 0.257], [-7.553, 4.361, 0.257], [-3.777, 2.18, 0.257], [-5.036, 4.361, 0.257], [-1.259, 2.18, 1.799], [-2.518, 4.361, 1.799], [-8.812, 2.18, 1.799], [0.0, 4.361, 1.799], [-6.294, 2.18, 1.799], [-7.553, 4.361, 1.799], [-3.777, 2.18, 1.799], [-5.036, 4.361, 1.799], [0.0, 2.907, 2.313], [-1.259, 0.727, 2.313], [-7.553, 2.907, 2.313], [-8.812, 0.727, 2.313], [-5.036, 2.907, 2.313], [-6.294, 0.727, 2.313], [-2.518, 2.907, 2.313], [-3.777, 0.727, 2.313], [0.001, 2.906, 3.855], [-1.26, 0.724, 3.854], [-7.55, 2.903, 3.855], [-8.815, 0.724, 3.856], [-5.036, 2.904, 3.855], [-6.296, 0.724, 3.858], [-2.516, 2.907, 3.857], [-3.776, 0.724, 3.854], [-8.809, 3.63, 4.368], [-5.035, 1.451, 4.374], [-2.518, 1.452, 4.37], [-7.557, 1.451, 4.373], [-10.073, 1.453, 4.372], [-6.294, 3.63, 4.374], [-3.777, 3.632, 4.37], [-1.256, 3.632, 4.374], [-8.81, 3.63, 5.909], [-5.036, 1.45, 5.913], [-2.518, 1.452, 5.909], [-7.55, 1.449, 5.912], [-6.292, 3.626, 5.912], [0.001, 1.451, 5.911], [-3.776, 3.629, 5.91], [-1.26, 3.629, 5.914], [-6.293, 2.174, 6.424], [-7.549, -0.004, 6.423], [-8.81, 2.175, 6.424], [-5.036, -0.003, 6.425], [-0.0, 4.358, 6.425], [-1.259, 2.175, 6.42], [-2.518, 4.36, 6.425], [-3.776, 2.175, 6.427], [-7.551, -0.005, 7.965], [-6.293, 2.176, 7.965], [-5.037, 4.354, 7.968], [-2.518, 4.36, 7.969], [0.0, -0.005, 7.969], [-1.258, 2.178, 7.962], [-8.81, 2.176, 7.969], [-3.777, 2.176, 7.97], [-6.294, 0.723, 8.485], [-3.779, 0.723, 8.484], [-8.81, 0.722, 8.48], [-5.037, 2.9, 8.486], [-7.551, 2.903, 8.483], [-1.258, 0.725, 8.483], [-2.516, 2.903, 8.481], [-10.069, 2.902, 8.482], [-6.29, 0.726, 10.028], [-5.036, 2.902, 10.027], [-3.78, 0.722, 10.029], [-8.81, 0.727, 10.027], [-7.548, 2.906, 10.028], [-2.519, 2.904, 10.027], [-1.256, 0.724, 10.029], [-0.0, 2.905, 10.029], [-7.549, 1.452, 10.512], [-8.81, 3.632, 10.506], [0.001, 1.451, 10.514], [-2.518, 1.449, 10.508], [-6.29, 3.634, 10.513], [-5.035, 1.451, 10.517], [-3.78, 3.628, 10.514], [-1.26, 3.632, 10.508], [-7.54, 1.452, 11.612], [-6.285, 3.636, 11.613], [-5.048, 1.45, 11.617], [0.009, 1.452, 11.619], [-8.796, 3.628, 11.615], [-3.788, 3.628, 11.614], [-2.526, 1.444, 11.617], [-1.258, 3.634, 11.614], [-9.279, 4.096, 14.408], [-2.134, 1.912, 14.408], [-3.857, 4.094, 14.455], [-7.554, 1.916, 14.462], [-4.767, 1.913, 15.613], [-6.64, 4.097, 15.618], [-1.493, 4.097, 15.957], [-9.917, 1.917, 15.961], [-2.401, 1.915, 17.29], [-9.007, 4.097, 17.291], [-4.111, 4.094, 17.3], [-7.298, 1.916, 17.309], [-9.865, 1.916, 18.719], [-1.54, 4.097, 18.712], [-4.838, 1.914, 18.803], [-6.568, 4.096, 18.804], [-9.036, 4.095, 20.207], [-4.016, 4.095, 20.203], [-7.386, 1.914, 20.206], [-2.367, 1.915, 20.21], [-4.833, 1.916, 21.606], [-6.565, 4.097, 21.603], [-9.86, 1.912, 21.703], [-1.536, 4.092, 21.7]]}, "structure_relaxed_in_r2scan": {"lattice_angstrom": [[0.0, 4.361, 0.0], [-10.071, 0.0, 0.0], [-1.293, -0.93, 40.454]], "species": ["Ti", "Ti", "Ga", "Ga", "Ti", "Ti", "Ti", "Ti", "Ga", "Ga", "Ti", "Ti", "H", "H", "H", "H", "H", "H", "H", "H", "C", "C", "C", "C", "C", "C", "C", "C", "C", "C", "C", "C", "C", "C", "C", "C", "C", "C", "C", "C", "C", "C", "C", "C", "C", "C", "C", "C", "C", "C", "C", "C", "C", "C", "C", "C", "C", "C", "C", "C", "C", "C", "C", "C", "C", "C", "C", "C", "C", "C", "C", "C", "C", "C", "C", "C", "C", "C", "C", "C", "C", "C", "C", "C", "C", "C", "C", "C", "C", "C", "C", "C", "C", "C", "C", "C", "C", "C", "C", "C", "C", "C", "C", "C", "C", "C", "C", "C", "C", "C", "C", "C", "C", "C", "C", "C", "C", "C", "C", "C", "C", "C", "C", "C", "C", "C", "C", "C", "C", "C", "C", "C", "C", "C", "C", "C", "C", "C", "C", "C", "C", "C", "C", "C", "C", "C", "C", "C", "C", "C", "C", "C", "C", "C", "C", "C", "C", "C", "C", "C", "C", "C", "C", "C", "C", "C", "C", "C", "C", "C", "C", "C", "C", "C", "C", "C", "C", "C", "C", "C", "C", "C", "C", "C", "C", "C", "C", "C", "C", "C", "C", "C", "C", "C", "C", "C", "H", "H", "H", "H", "H", "H", "H", "H", "Ti", "Ti", "Ga", "Ga", "Ti", "Ti", "Ti", "Ti", "Ga", "Ga", "Ti", "Ti", "Ti", "Ti", "Ti", "Ti", "Ti", "Ga", "Ga", "Ti", "Ti", "Ti", "Ti", "Ti"], "cartesian_positions_angstrom": [[-6.026, 2.84, -17.386], [-2.79, 0.66, -17.389], [-7.707, 0.66, -17.306], [-1.11, 2.84, -17.307], [-8.616, 2.84, -15.982], [-0.2, 0.66, -15.984], [-5.328, 0.659, -15.664], [-3.486, 2.839, -15.665], [-6.219, 2.84, -14.485], [-2.596, 0.659, -14.485], [-8.088, 0.658, -14.371], [-0.728, 2.838, -14.37], [-8.806, 2.184, -11.622], [-7.543, 4.355, -11.615], [-6.284, 2.177, -11.618], [-10.072, 0.005, -11.619], [-5.03, 4.361, -11.62], [-3.778, 2.181, -11.618], [-2.524, -0.001, -11.622], [-1.267, 2.175, -11.617], [-6.29, 2.18, -10.515], [-8.808, 2.179, -10.514], [-5.032, 4.36, -10.519], [-3.774, 2.18, -10.517], [-7.551, -0.0, -10.505], [-10.07, -0.003, -10.511], [-2.517, 4.362, -10.519], [-1.261, 2.181, -10.506], [-8.811, 0.726, -10.029], [-7.55, 2.903, -10.03], [-10.068, 2.904, -10.03], [-6.289, 0.726, -10.03], [-1.258, 0.724, -10.029], [-5.031, 2.907, -10.028], [-3.774, 0.726, -10.03], [-2.519, 2.911, -10.028], [-8.813, 0.726, -8.479], [-7.554, 2.906, -8.48], [-10.072, 2.907, -8.48], [-6.297, 0.727, -8.481], [-1.258, 0.726, -8.479], [-5.037, 2.908, -8.482], [-3.777, 0.727, -8.483], [-2.519, 2.906, -8.48], [-5.036, 1.453, -7.968], [-1.26, 3.633, -7.966], [-3.778, 3.634, -7.966], [-2.517, 1.453, -7.967], [-7.555, 1.453, -7.965], [-10.072, 1.454, -7.967], [-8.812, 3.633, -7.966], [-6.296, 3.634, -7.967], [-5.036, 1.454, -6.426], [-3.773, 3.634, -6.425], [-1.258, 3.634, -6.424], [-2.514, 1.452, -6.425], [-10.07, 1.451, -6.425], [-8.811, 3.633, -6.424], [-6.293, 3.634, -6.425], [-7.552, 1.454, -6.423], [-7.552, 4.36, -5.912], [0.001, -0.002, -5.911], [-8.812, 2.18, -5.911], [-5.033, 4.36, -5.912], [-3.775, 2.179, -5.913], [-6.294, 2.18, -5.91], [-2.516, -0.0, -5.91], [-1.256, 2.18, -5.913], [-7.553, 0.0, -4.37], [0.002, -0.001, -4.369], [-8.813, 2.18, -4.368], [-3.775, 2.181, -4.37], [-5.034, 0.002, -4.368], [-2.516, -0.0, -4.367], [-6.294, 2.18, -4.367], [-1.257, 2.18, -4.37], [-3.774, 0.728, -3.854], [-5.034, 2.908, -3.855], [-1.256, 0.726, -3.854], [-2.516, 2.907, -3.854], [-8.811, 0.727, -3.854], [-0.0, 2.907, -3.854], [-6.295, 0.726, -3.854], [-7.553, 2.907, -3.855], [-3.777, 0.727, -2.313], [-5.036, 2.907, -2.313], [-1.259, 0.727, -2.313], [-2.518, 2.907, -2.313], [-8.812, 0.727, -2.313], [0.0, 2.907, -2.313], [-6.294, 0.727, -2.313], [-7.553, 2.907, -2.313], [-2.518, 1.454, -1.799], [-3.777, 3.634, -1.799], [0.0, 1.454, -1.799], [-1.259, 3.634, -1.799], [-7.553, 1.454, -1.799], [-8.812, 3.634, -1.799], [-5.036, 1.454, -1.799], [-6.294, 3.634, -1.799], [-2.518, 1.454, -0.257], [-3.777, 3.634, -0.257], [0.0, 1.454, -0.257], [-1.259, 3.634, -0.257], [-7.553, 1.454, -0.257], [-8.812, 3.634, -0.257], [-5.036, 1.454, -0.257], [-6.294, 3.634, -0.257], [-1.259, 2.18, 0.257], [-2.518, 4.361, 0.257], [-8.812, 2.18, 0.257], [0.0, 4.361, 0.257], [-6.294, 2.18, 0.257], [-7.553, 4.361, 0.257], [-3.777, 2.18, 0.257], [-5.036, 4.361, 0.257], [-1.259, 2.18, 1.799], [-2.518, 4.361, 1.799], [-8.812, 2.18, 1.799], [0.0, 4.361, 1.799], [-6.294, 2.18, 1.799], [-7.553, 4.361, 1.799], [-3.777, 2.18, 1.799], [-5.036, 4.361, 1.799], [0.0, 2.907, 2.313], [-1.259, 0.727, 2.313], [-7.553, 2.907, 2.313], [-8.812, 0.727, 2.313], [-5.036, 2.907, 2.313], [-6.294, 0.727, 2.313], [-2.518, 2.907, 2.313], [-3.777, 0.727, 2.313], [-0.001, 2.909, 3.854], [-1.258, 0.727, 3.854], [-7.554, 2.91, 3.854], [-8.813, 0.728, 3.854], [-5.035, 2.908, 3.854], [-6.293, 0.727, 3.854], [-2.517, 2.909, 3.853], [-3.776, 0.727, 3.854], [-8.814, 3.636, 4.367], [-5.034, 1.454, 4.368], [-2.517, 1.456, 4.367], [-7.553, 1.455, 4.366], [-10.071, 1.455, 4.368], [-6.294, 3.635, 4.368], [-3.776, 3.634, 4.368], [-1.259, 3.635, 4.367], [-8.813, 3.634, 5.909], [-5.035, 1.452, 5.911], [-2.518, 1.453, 5.91], [-7.554, 1.453, 5.908], [-6.295, 3.633, 5.91], [-0.002, 1.453, 5.91], [-3.778, 3.634, 5.91], [-1.26, 3.634, 5.908], [-6.295, 2.179, 6.424], [-7.555, -0.001, 6.422], [-8.813, 2.181, 6.421], [-5.036, -0.002, 6.425], [-0.001, 4.36, 6.421], [-1.259, 2.181, 6.425], [-2.519, 4.36, 6.422], [-3.776, 2.181, 6.422], [-7.552, -0.002, 7.962], [-6.295, 2.177, 7.965], [-5.037, 4.358, 7.966], [-2.522, 4.36, 7.964], [-0.0, -0.001, 7.963], [-1.257, 2.179, 7.967], [-8.811, 2.177, 7.963], [-3.777, 2.18, 7.963], [-6.294, 0.724, 8.478], [-3.779, 0.727, 8.476], [-8.811, 0.723, 8.477], [-5.037, 2.905, 8.479], [-7.553, 2.906, 8.477], [-1.261, 0.724, 8.474], [-2.517, 2.906, 8.476], [-10.067, 2.906, 8.476], [-6.294, 0.728, 10.025], [-5.036, 2.908, 10.025], [-3.778, 0.726, 10.025], [-8.81, 0.728, 10.026], [-7.554, 2.91, 10.026], [-2.52, 2.906, 10.025], [-1.26, 0.725, 10.026], [-0.001, 2.906, 10.026], [-7.552, 1.457, 10.508], [-8.814, 3.636, 10.508], [-0.0, 1.452, 10.507], [-2.519, 1.452, 10.508], [-6.295, 3.635, 10.515], [-5.035, 1.454, 10.516], [-3.777, 3.634, 10.513], [-1.261, 3.632, 10.511], [-7.547, 1.456, 11.609], [-6.297, 3.635, 11.616], [-5.037, 1.456, 11.616], [0.004, 1.458, 11.616], [-8.802, 3.631, 11.619], [-3.784, 3.631, 11.615], [-2.529, 1.446, 11.621], [-1.266, 3.631, 11.619], [-9.372, 4.088, 14.336], [-2.035, 1.907, 14.334], [-3.896, 4.09, 14.448], [-7.512, 1.91, 14.449], [-4.784, 1.909, 15.629], [-6.624, 4.09, 15.633], [-1.495, 4.09, 15.942], [-9.914, 1.909, 15.944], [-2.404, 1.91, 17.266], [-9.005, 4.09, 17.267], [-4.082, 4.09, 17.346], [-7.327, 1.91, 17.348], [-9.876, 1.91, 18.706], [-1.533, 4.09, 18.703], [-4.858, 1.91, 18.806], [-6.55, 4.091, 18.805], [-9.02, 4.09, 20.207], [-4.018, 4.091, 20.206], [-7.388, 1.91, 20.207], [-2.386, 1.91, 20.206], [-4.856, 1.91, 21.608], [-6.548, 4.091, 21.607], [-9.871, 1.91, 21.712], [-1.532, 4.09, 21.708]]}}], "notes_on_the_results": {"notes": ["the search could add or remove atoms at the chemical potentials given, as if from a reservoir, and the interface energy includes what that gained; had the two crystals been their only source, with pure elements left over, the same cells would give 0.97 J/m², or less if those elements reacted in turn"]}, "run_times": ["structure search with the learned potential PET-MAD (228 atoms): 1,754 s on 16 vCPUs (AMD EPYC).", "r²SCAN relaxation in our DFT code (228 atoms): 253 s on 16 vCPUs (AMD EPYC).", "r²SCAN single point in our DFT code (228 atoms): 574 s on 16 vCPUs (AMD EPYC)."]}